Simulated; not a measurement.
{"material": "amorphous SiO₂/largely crystalline HfO₂ with an oxide layer of 75% Li and 25% Sc", "family": "dipole layers between amorphous silica and largely crystalline hafnia", "design": {"dopant": "Li", "codopant": "Sc", "share": 25}, "added_cations_1e14_per_cm2": {"Li": 5.44, "Sc": 1.81}, "method": "Learned potentials made this structure. NEP89 quenched the two films, and PET-MAD relaxed them, and then, with every mass set to 25 u, melted the middle of the stack at 5000 K, held it at 3200 K for 4.5 ps, cooled it to 1400 K in 9 ps and then to 100 K, and relaxed it. r²SCAN at 500 eV (PAW, Γ point, dipole correction) then relaxed it for up to 12 steps, towards 0.12 eV/Å. Atoms tagged 0 stayed where the potentials put them, and those tagged 2 moved as one body. The undoped stacks' and crystalline oxides' values were calculated beforehand in the DFT code, with the same PAW files. A threshold shift is the vacuum step of a blank, which is the same stack with a layer of HfO₂, less this stack's.", "check_against_measurements": "This method missed its check: for six elements, differences between mean shifts were 0.32 V off, where 0.25 was allowed and predicting no change gives 0.44. That supports a large change's direction, and not its size. The other quantities are unchecked. No measured shift was compared for Li. Measured with Sc alone, in other stacks: −0.05 V for a whole film of its oxide, with fixed charge taken out (Adachi et al., ECS Transactions 11(4), 157, 2007).", "limits": "There is no silicon channel, gate metal or fixed charge, and the layer was put at the interface by hand. The potentials have no explicit long-range electrostatics. PET-MAD's energies favour large dipoles more than r²SCAN's do, so it probably exaggerates differences between layers. The slab's free faces can set its gap. The melt's height is fixed by an assumed volume for each oxide, which the added thickness mostly repeats.", "note": "This is one small glass. Its step scatters from glass to glass by 0.6 to 1.2 V, depending on the layer, so only the mean of many is a prediction. A state's shares are as the DFT code divides it among the atoms, and another division would give other shares.", "zero_of_the_shifts": "The blank only adds HfO₂ to HfO₂, which should shift nothing, yet its vacuum step lies 0.26 ± 0.05 V from that of the stack with no layer, for an unknown cause. So the zero of these shifts is unsure by about that much, and those from the blank were mostly more negative than the measured ones.", "threshold_shift_of_all_cells_V": {"mean": -0.676, "standard_error": 0.066, "cells": 127, "mean_from_the_stack_with_no_layer": -0.414}, "r2SCAN": {"vacuum_step_hafnia_less_silica_eV": -0.052, "slab_gap_eV": 4.057, "highest_filled_state_shares": {"Si": 0.0, "O": 0.95, "Hf": 0.05, "Li": 0.0, "Sc": 0.0}, "lowest_empty_state_shares": {"Si": 0.27, "O": 0.67, "Hf": 0.01, "Li": 0.04, "Sc": 0.01}, "threshold_shift_V": -1.553, "largest_force_left_eV_per_angstrom": 0.366, "dopants": {"Li": {"effective_coordination_number": 3.06, "oxygen_bond_angstrom": 1.935, "share_of_its_oxygens_on_Si": 0.44, "share_of_its_oxygens_on_Hf": 0.72}, "Sc": {"effective_coordination_number": 4.93, "oxygen_bond_angstrom": 2.072, "share_of_its_oxygens_on_Si": 0.5, "share_of_its_oxygens_on_Hf": 0.7}}, "Si_O_Si_bridges": 39, "oxygens_on_one_Si": 17, "O_O_bonds": 0}, "structure_from_the_learned_potentials": {"cell_angstrom": [10.5, 10.5, 28.0], "elements": "Si Si O O Si O O Si O Si Si Si O O O O Si Si O O O O Si O O O O O Si O Si O O O O O Si O Si O Si O O O O O O O O O Si O Si Si Si Si O Si O O O O O Si Si O O O O O O Si O Hf O Hf O O O O O O O O O Hf O Hf Hf O O O O O O Hf Hf O Hf Hf O O O O O O Hf Hf O Hf Hf Hf O O Hf O Hf O O Hf O Hf O O Hf Hf O Hf O O O O O O Hf O O O O Hf O Hf O O Li Li O Li Sc Sc O O Li O O Li O Li", "tags": "01100001000110100010110101011010010101101011100000010111000111101101010122212111112121121221121211112112222111212221222222221211222111221122111111111111111111", "positions_angstrom": [[4.136, 7.156, 6.379], [3.568, 9.824, 15.367], [7.7, 2.819, 11.239], [8.192, 3.64, 8.697], [0.783, 10.255, 6.031], [3.46, 0.611, 9.063], [5.888, 6.121, 8.597], [3.203, 7.432, 13.772], [10.328, 5.417, 7.975], [1.398, 2.364, 6.524], [1.23, 7.497, 5.95], [5.784, 8.886, 14.05], [8.622, 10.349, 15.168], [1.045, 3.868, 6.1], [5.738, 2.107, 9.396], [9.166, 0.664, 8.896], [3.33, 0.616, 7.455], [4.938, 7.411, 8.994], [4.79, 7.724, 13.463], [4.761, 0.127, 6.916], [7.405, 2.042, 13.663], [8.927, 3.871, 15.424], [5.347, 4.935, 7.575], [3.199, 0.749, 11.676], [4.253, 4.158, 8.484], [2.654, 8.785, 14.508], [7.31, 9.97, 7.132], [1.432, 6.543, 9.982], [7.996, 8.562, 12.239], [4.71, 5.647, 6.259], [8.661, 3.618, 10.223], [0.608, 2.029, 7.905], [0.932, 1.259, 5.395], [0.992, 0.607, 10.113], [3.703, 7.352, 7.937], [3.434, 3.127, 10.754], [5.804, 9.42, 7.2], [5.274, 2.422, 12.339], [9.355, 3.83, 17.014], [8.168, 1.87, 6.75], [10.482, 1.566, 9.308], [9.794, 10.191, 6.627], [7.493, 7.4, 11.282], [2.686, 0.621, 15.644], [2.436, 7.167, 12.335], [0.265, 6.257, 5.506], [1.03, 7.616, 7.579], [5.348, 8.243, 6.132], [2.071, 10.156, 7.049], [5.714, 8.797, 8.704], [7.937, 3.423, 7.123], [10.1, 2.817, 10.241], [8.584, 0.428, 7.374], [2.537, 0.127, 10.346], [4.514, 2.987, 9.558], [2.597, 7.459, 10.757], [6.418, 3.913, 6.947], [10.377, 4.962, 6.413], [2.784, 7.264, 5.522], [4.172, 7.171, 10.394], [2.372, 9.028, 10.417], [8.019, 4.247, 17.847], [8.874, 5.151, 10.64], [0.256, 6.779, 8.744], [3.679, 2.248, 12.186], [6.853, 4.578, 12.984], [2.973, 2.084, 6.826], [9.586, 7.636, 9.349], [0.846, 8.879, 5.179], [8.991, 9.78, 11.81], [8.918, 4.305, 6.168], [6.747, 3.029, 12.575], [3.499, 0.298, 22.756], [10.119, 7.295, 21.293], [5.985, 2.046, 20.993], [4.301, 5.581, 18.488], [5.983, 5.545, 21.0], [1.967, 8.064, 17.796], [2.521, 5.404, 17.8], [2.33, 2.508, 17.585], [10.322, 5.141, 17.268], [10.124, 7.244, 19.193], [0.734, 9.044, 21.001], [4.768, 2.675, 16.373], [0.731, 5.546, 21.006], [8.95, 8.149, 15.511], [9.932, 2.277, 17.166], [2.206, 2.046, 22.385], [0.853, 1.97, 18.705], [8.747, 3.794, 22.762], [8.708, 2.051, 20.797], [6.692, 8.278, 15.226], [8.693, 7.69, 13.453], [3.461, 2.053, 20.801], [9.885, 0.359, 19.016], [10.118, 3.796, 21.29], [8.546, 6.048, 18.615], [0.112, 7.133, 15.353], [10.405, 3.588, 14.162], [8.551, 0.414, 17.282], [5.984, 9.045, 20.998], [8.144, 6.855, 16.755], [0.078, 3.688, 19.297], [3.459, 9.044, 20.804], [3.497, 3.795, 22.759], [8.705, 5.545, 20.805], [2.205, 5.544, 22.39], [0.427, 9.014, 18.556], [4.876, 10.169, 14.448], [8.706, 0.651, 13.397], [2.205, 9.044, 22.388], [2.95, 2.563, 15.672], [8.748, 0.298, 22.752], [8.746, 7.295, 22.763], [7.454, 9.044, 22.386], [9.972, 9.295, 16.9], [10.122, 0.296, 21.284], [6.306, 3.794, 22.811], [3.456, 5.545, 20.803], [7.456, 2.046, 22.382], [3.496, 7.295, 22.758], [4.872, 0.296, 21.287], [6.308, 0.297, 22.811], [1.056, 3.794, 22.817], [1.477, 5.999, 16.172], [7.454, 5.544, 22.388], [5.423, 5.913, 16.964], [5.312, 2.051, 18.174], [1.059, 0.296, 22.811], [1.056, 7.298, 22.821], [6.306, 7.296, 22.814], [4.754, 0.316, 19.069], [7.349, 9.475, 17.722], [1.874, 10.487, 18.872], [4.868, 3.795, 21.286], [8.708, 9.042, 20.803], [7.129, 1.71, 17.7], [2.91, 6.232, 14.779], [0.734, 2.047, 20.998], [4.869, 7.293, 21.287], [6.802, 9.482, 12.904], [3.471, 9.243, 18.603], [7.049, 7.128, 19.053], [4.257, 9.181, 16.72], [1.031, 5.256, 18.991], [0.394, 5.305, 11.252], [4.995, 3.789, 19.131], [9.668, 9.372, 10.031], [6.256, 7.78, 17.228], [8.282, 5.821, 12.486], [4.524, 7.514, 19.079], [10.099, 4.986, 12.899], [6.77, 4.731, 16.31], [1.427, 4.038, 15.368], [2.937, 2.69, 13.52], [7.331, 8.923, 19.508], [10.277, 1.772, 13.429], [8.044, 6.666, 9.674]]}, "structure_after_r2SCAN": {"cell_angstrom": [10.5, 10.5, 28.0], "elements": "Si Si O O Si O O Si O Si Si Si O O O O Si Si O O O O Si O O O O O Si O Si O O O O O Si O Si O Si O O O O O O O O O Si O Si Si Si Si O Si O O O O O Si Si O O O O O O Si O Hf O Hf O O O O O O O O O Hf O Hf Hf O O O O O O Hf Hf O Hf Hf O O O O O O Hf Hf O Hf Hf Hf O O Hf O Hf O O Hf O Hf O O Hf Hf O Hf O O O O O O Hf O O O O Hf O Hf O O Li Li O Li Sc Sc O O Li O O Li O Li", "tags": "01100001000110100010110101011010010101101011100000010111000111101101010122212111112121121221121211112112222111212221222222221211222111221122111111111111111111", "positions_angstrom": [[4.136, 7.156, 6.379], [3.508, 9.718, 15.282], [7.583, 2.859, 11.186], [8.192, 3.64, 8.697], [0.783, 10.255, 6.031], [3.46, 0.611, 9.063], [5.888, 6.121, 8.597], [3.152, 7.282, 13.797], [10.328, 5.417, 7.975], [1.398, 2.364, 6.524], [1.23, 7.497, 5.95], [5.793, 8.61, 14.125], [8.631, 10.136, 15.255], [1.045, 3.868, 6.1], [5.698, 2.087, 9.425], [9.166, 0.664, 8.896], [3.33, 0.616, 7.455], [4.938, 7.411, 8.994], [4.753, 7.503, 13.526], [4.761, 0.127, 6.916], [7.327, 1.712, 13.482], [9.476, 3.371, 15.166], [5.347, 4.935, 7.575], [3.211, 0.784, 11.675], [4.253, 4.158, 8.484], [2.602, 8.686, 14.415], [7.31, 9.97, 7.132], [1.441, 6.544, 9.956], [8.041, 8.324, 12.327], [4.71, 5.647, 6.259], [8.649, 3.578, 10.231], [0.608, 2.029, 7.905], [0.932, 1.259, 5.395], [1.017, 0.571, 10.088], [3.703, 7.352, 7.937], [3.376, 3.152, 10.714], [5.804, 9.42, 7.2], [5.151, 2.59, 12.468], [9.557, 3.417, 16.776], [8.168, 1.87, 6.75], [10.497, 1.53, 9.307], [9.794, 10.191, 6.627], [7.569, 7.134, 11.4], [2.714, 0.604, 15.37], [2.436, 7.03, 12.326], [0.265, 6.257, 5.506], [1.03, 7.616, 7.579], [5.348, 8.243, 6.132], [2.071, 10.156, 7.049], [5.714, 8.797, 8.704], [7.937, 3.423, 7.123], [10.075, 2.744, 10.262], [8.584, 0.428, 7.374], [2.562, 0.11, 10.364], [4.493, 2.991, 9.563], [2.605, 7.424, 10.779], [6.418, 3.913, 6.947], [10.377, 4.962, 6.413], [2.784, 7.264, 5.522], [4.176, 7.144, 10.387], [2.417, 9.012, 10.489], [8.13, 3.778, 17.493], [8.998, 5.073, 10.669], [0.256, 6.779, 8.744], [3.588, 2.314, 12.172], [7.078, 4.386, 13.193], [2.973, 2.084, 6.826], [9.566, 7.622, 9.328], [0.846, 8.879, 5.179], [8.987, 9.576, 11.874], [8.918, 4.305, 6.168], [6.747, 2.926, 12.611], [3.451, -0.181, 22.788], [10.071, 6.816, 21.325], [5.937, 1.567, 21.025], [4.415, 5.147, 18.524], [5.935, 5.066, 21.032], [1.903, 7.505, 17.816], [2.67, 4.868, 17.798], [2.573, 1.944, 17.795], [10.426, 4.742, 17.283], [10.071, 6.787, 19.208], [0.686, 8.565, 21.032], [4.906, 2.514, 16.484], [0.684, 5.068, 21.038], [8.992, 7.873, 15.59], [10.054, 1.856, 17.187], [2.158, 1.568, 22.417], [0.867, 1.507, 18.768], [8.7, 3.316, 22.793], [8.661, 1.572, 20.829], [6.705, 7.956, 15.273], [8.814, 7.491, 13.523], [3.414, 1.574, 20.833], [9.885, -0.067, 19.08], [10.071, 3.317, 21.322], [8.61, 5.474, 18.555], [0.123, 6.829, 15.43], [11.009, 3.246, 13.879], [8.542, 0.057, 17.362], [5.936, 8.566, 21.029], [8.259, 6.487, 16.78], [0.133, 3.23, 19.328], [3.412, 8.565, 20.836], [3.449, 3.316, 22.791], [8.658, 5.066, 20.836], [2.157, 5.066, 22.421], [0.383, 8.552, 18.597], [4.932, 9.928, 14.51], [8.764, 0.433, 13.463], [2.157, 8.565, 22.42], [3.021, 2.448, 15.958], [8.7, -0.181, 22.783], [8.698, 6.817, 22.795], [7.406, 8.565, 22.417], [10.049, 9.005, 16.926], [10.074, -0.183, 21.316], [6.259, 3.315, 22.842], [3.408, 5.066, 20.835], [7.408, 1.568, 22.413], [3.448, 6.816, 22.79], [4.824, -0.183, 21.318], [6.261, -0.181, 22.843], [1.008, 3.315, 22.849], [1.538, 5.812, 16.314], [7.406, 5.065, 22.42], [5.458, 5.45, 16.94], [5.214, 1.596, 18.277], [1.011, -0.182, 22.843], [1.008, 6.819, 22.852], [6.258, 6.817, 22.845], [4.729, -0.186, 19.134], [7.459, 8.998, 17.753], [1.85, 9.973, 18.895], [4.82, 3.316, 21.317], [8.66, 8.563, 20.834], [7.031, 1.237, 17.812], [2.867, 6.108, 14.829], [0.686, 1.568, 21.029], [4.821, 6.814, 21.319], [6.815, 9.182, 12.983], [3.462, 8.795, 18.609], [7.068, 6.519, 19.018], [3.981, 9.083, 16.704], [1.18, 4.734, 19.041], [0.495, 5.123, 11.122], [5.037, 3.337, 19.193], [9.585, 9.315, 10.089], [6.399, 7.244, 17.224], [8.54, 5.579, 12.634], [4.543, 7.095, 19.058], [10.392, 4.72, 12.809], [6.443, 3.891, 16.355], [1.614, 3.807, 15.508], [2.644, 2.762, 13.381], [7.313, 8.358, 19.535], [10.357, 1.476, 13.246], [8.121, 6.553, 9.778]]}, "run_times": ["melt and quench of 2 cells with the learned potential PET-MAD, 64 runs (158 atoms): 2,094 to 6,253 s each on 4 vCPUs (AMD EPYC, Intel Xeon).", "r²SCAN relaxation, 127 runs (158 atoms): 86 to 1,004 s each on 16 vCPUs (AMD EPYC, Intel Xeon).", "HSE06 single point, 4 runs (158 atoms): 359 to 595 s each on 16 vCPUs (AMD EPYC, Intel Xeon)."]}